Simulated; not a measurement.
{"formula": "K3USn2S6", "space_group": "C2/m", "property": "relaxed structure and formation energy", "method": {"name": "r²SCAN+rVV10", "program": "dft", "known_error": "On compounds of Pa to Cm in our tests, with or without rVV10, it missed over 50 measured formation enthalpies by 0.07 to 0.08 eV per atom and 147 volumes by 2.2% on average. Its competing phases and elements may have used any of our builds. Put on one zero, their energies agreed within 0.13 meV per atom in nine of ten, but about one magnetic run in fifty ended in another state."}, "notes": ["A learned potential took the relaxation's first steps, and DFT finished it. No distortion of lower symmetry was looked for, except any that an order of spins or orbitals brings, so the crystal may be unstable against one.", "The values with spin–orbit coupling rest on a further run, with no atom moved and the spins started along c. All the others leave it out. With Pa to Cm we haven't tested the coupling's effect on the formation energy against measurement, and it can differ much between functionals and between programs.", "The hull is built from a list of measured and predicted phases of these elements, in the same method. Most of those were relaxed by a learned potential and then loosely by DFT, which in a few left the potential's cell as it was.", "In our tests the cohesive energies of Th to Cm missed by up to 1 eV per atom.", "A label such as K1 counts that element's sites, in the structure's order.", "The formation energy is relative to bcc K, α-U, grey Sn and orthorhombic S₈.", "Our list of phases has no other structure of this formula, so none was compared.", "A partly filled 5f shell has several states in r²SCAN, and a calculation can end in one that is up to 0.1 eV per atom above the lowest, with another gap and another ranking of the magnetic orders.", "The moments on uranium are the spins alone, without the orbital moment, which opposes the spin and is usually as large or larger. The real moments on uranium, and their order, may be quite different, or they may vanish.", "Uranium has no stable isotope, so this crystal is radioactive.", "Its gap is called direct or indirect in the zone of the magnetic cell, which is twice as large as the crystal's primitive cell and folds its bands. r²SCAN puts the filled 5f levels of uranium too high and the empty ones too low, so the real gap may be much wider than r²SCAN's.", "With spin–orbit coupling a gap in r²SCAN+rVV10 is usually too narrow, so it needn't be nearer the real one than the gap without.", "r²SCAN+rVV10 can choose the wrong magnetic order, or give one to a crystal that really has none."], "values": {"formation_energy_eV_per_atom": -1.275, "energy_above_hull_meV_per_atom": 4, "cohesive_energy_eV_per_atom": 4.12, "band_gap_eV": 1.05, "gap_is_direct": false, "least_direct_gap_eV": 1.06, "density_g_per_cm3": 4.09, "volume_Å3_per_atom": 26.54, "magnetic_order": "antiferromagnetic", "kind_of_order_is_decided_in_this_method": true, "net_moment_μB_per_formula_unit": 0.0, "formation_energy_with_spin_orbit_eV_per_atom": -1.279, "band_gap_with_spin_orbit_eV": 0.9, "dimensions_of_bonding": 3, "is_polar": false, "nearest_neighbours_Å": {"U–S": 2.65, "Sn–S": 2.88, "K–S": 3.13}, "neighbours": {"K1": "6 S (4 at 3.13 and 2 at 3.33 Å) [KS₆ octahedron, angles 76 to 104°]", "K2": "6 S (2 at 3.13, 2 at 3.19 and 2 at 3.26 Å) [KS₆ octahedron, angles 75 to 101°]", "U": "6 S at 2.65 Å [US₆ octahedron, angles 87 to 93°]", "Sn": "6 S (4 at 2.88 and 2 at 2.90 Å) [SnS₆ octahedron, angles 78 to 98°]", "S1": "1 U at 2.65 Å, 2 Sn at 2.88 Å and 3 K (2 at 3.19 and 1 at 3.33 Å)", "S2": "1 U at 2.65 Å, 2 Sn at 2.88 and 2.90 Å and 3 K (2 at 3.13 and 1 at 3.26 Å)"}, "lowest_mixture_of_other_formulas": [{"formula": "K2US3", "space_group": "C2/m", "share_of_atoms": 0.5, "formation_energy_eV_per_atom": -1.746, "structure_is_by_analogy": true}, {"formula": "SnS", "space_group": "Pnma", "share_of_atoms": 0.25, "formation_energy_eV_per_atom": -0.522, "structure_is_from": "the Materials Project"}, {"formula": "K2SnS3", "space_group": "P-1", "share_of_atoms": 0.25, "formation_energy_eV_per_atom": -1.102, "structure_is_from": "the Materials Project"}], "energy_above_that_mixture_meV_per_atom": 4}, "structure": {"cell": {"a": 7.218, "b": 12.483, "c": 7.463, "beta": 108.75}, "sites": [["K", "2a", 0, 0, 0], ["K", "4g", 0, 0.3246, 0], ["U", "2d", 0, 0.5, 0.5], ["Sn", "4h", 0, 0.1652, 0.5], ["S", "4i", 0.2615, 0, 0.7055], ["S", "8j", 0.2218, 0.346, 0.7035]], "relaxed_in": "r²SCAN+rVV10", "before_relaxation": {"source": "a calculated one from the Alexandria database", "space_group": "C2/m", "cell": {"a": 7.278, "b": 12.602, "c": 7.593, "beta": 108.68}, "sites": [["K", "2a", 0, 0, 0], ["K", "4g", 0, 0.3263, 0], ["U", "2d", 0, 0.5, 0.5], ["Sn", "4h", 0, 0.1655, 0.5], ["S", "4i", 0.2623, 0, 0.7017], ["S", "8j", 0.2202, 0.347, 0.7014]]}}, "notes_on_the_results": {"notes": ["Through its 6 S, U shares edges with 6 Sn. Through its 6 S, Sn shares edges with 3 U and 3 Sn. That count leaves out K.", "The relaxed crystal is itself among the listed phases, one from Alexandria."]}, "run_times": {"relaxation_and_ground_state": ["The learned potential PET-OMat, first guess at the structure, which DFT may not use (12 atoms): 7 s on 4 vCPUs (Intel Xeon).", "r²SCAN+rVV10 single point, 7 runs (12 atoms): from 16 s (32 k-points, light settings) to 31 s (30 k-points, spin-polarised) on 4 vCPUs (Intel Xeon), summing to 2.8 min.", "r²SCAN+rVV10 single point, 8 runs (spin-polarised): from 9 s (24 atoms, 21 k-points, light settings) to 65 s (24 atoms, 90 k-points) on 16 vCPUs, summing to 2.7 min.", "r²SCAN+rVV10 relaxation (12 atoms, 30 k-points, spin-polarised, 6 steps): 47 s on 16 vCPUs (AMD EPYC).", "r²SCAN+rVV10 single point with band energies, 3 runs (24 atoms, spin-polarised): from 19 s (12 k-points, bands at 11 k-points) to 2.5 min (90 k-points, bands at 95 k-points) on 16 vCPUs (Intel Xeon), summing to 4.6 min.", "r²SCAN+rVV10+SOC single point with band energies, 2 runs (24 atoms, 12 k-points): 50 s (with a search for the band edges over many further k-points) and 80 s (bands at 11 k-points) on 16 vCPUs.", "Together these used 2.9 vCPU-hours."]}}